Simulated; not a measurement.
{"formula": "Li2US4", "space_group": "Imma", "property": "spin–orbit splittings at the band edges", "method": {"name": "r²SCAN with spin–orbit coupling", "program": "dft", "known_error": "In our tests on 11 semiconductors with no atom heavier than tellurium, r²SCAN's split-off energies were typically 5% under the measured ones (in Carrier and Wei, arXiv:cond-mat/0403409), while its gaps are usually too narrow, and its spin splittings have had only one test against measurement (Sakano et al., arXiv:1205.3005)."}, "notes": ["The bands, and so the gap, were made self-consistent with spin–orbit coupling, with no atom moved.", "The crystal has an inversion, which with time reversal keeps every level twofold, so no band's spins are split.", "The remaining notes are on the crystal's structure and ground state.", "With spin–orbit coupling a gap in r²SCAN is usually too narrow, so it needn't be nearer the real one than the gap without."], "values": {"r²SCAN_gap_without_the_coupling_eV": 0.86, "r²SCAN_gap_with_the_coupling_eV": 0.56, "valence_top_at": "Γ", "conduction_bottom_at": "Γ", "valence_spin_splitting_meV": 0, "valence_spin_splitting_coefficient_α_eV_Å": 0, "conduction_spin_splitting_meV": 0, "conduction_spin_splitting_coefficient_α_eV_Å": 0}, "structure": {"cell": {"a": 7.569, "b": 8.164, "c": 9.798}, "sites": [["Li", "4c", 0.25, 0.25, 0.25], ["Li", "4e", 0, 0.25, 0.665], ["U", "4a", 0, 0, 0], ["S", "8h", 0, 0.0303, 0.2471], ["S", "8i", 0.2189, 0.25, 0.9831]], "relaxed_in": "r²SCAN", "starting_structure": "a calculated one from the Alexandria database"}, "ground_state": {"method": "r²SCAN", "program": "dft", "energy_above_hull_meV_per_atom": 112, "magnetic_order": "none"}, "notes_on_the_results": {"notes": ["Without the coupling, neither edge is a threefold level that lies clear of the other bands, so no split-off energy is given.", "The remaining notes are on the crystal's structure and ground state.", "At its size, the gap in r²SCAN is typically 20 to 40% too narrow, by our tests, and can be under half the real one."]}, "run_times": {"this_property": ["r²SCAN+SOC single point with band energies (14 atoms, 4×4×4 k-mesh, with a search for the band edges over many further k-points): 21 s on 16 vCPUs (Intel Xeon)."]}}